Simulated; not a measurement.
{"formula": "CuAuGa2S4", "space_group": "I-4", "property": "elastic stiffness", "method": {"name": "r²SCAN, from the stresses under small strains with the atoms relaxed, at 0 K", "program": "dft", "known_error": "In our tests of r²SCAN on semiconductors and insulators without moments, the bulk modulus was typically 6% from the measured one (167 crystals), and the shear modulus 4%, mostly too high (57)."}, "notes": ["The values leave out spin–orbit coupling.", "The remaining notes are on the crystal's structure and ground state.", "r²SCAN puts Cu's and Ag's filled d levels too high, so such a compound's gap is typically 0.6 to 1.1 eV too narrow, and can close."], "caution": "Some of these results are doubtful; see the notes after them.", "structure": {"cell": {"a": 5.471, "c": 10.604}, "sites": [["Cu", "2a", 0, 0, 0], ["Au", "2c", 0, 0.5, 0.25], ["Ga", "2b", 0, 0, 0.5], ["Ga", "2d", 0, 0.5, 0.75], ["S", "8g", 0.2348, 0.2662, 0.882]], "relaxed_in": "r²SCAN", "starting_structure": "a calculated one from the Open Quantum Materials Database"}, "values": {"bulk_modulus_GPa": null, "shear_modulus_GPa": null, "young_modulus_GPa": null, "poisson_ratio": null, "elastically_stable": null, "elastic_constants_GPa": null, "density_g_per_cm3": 5.53}, "ground_state": {"method": "r²SCAN", "program": "dft", "energy_above_hull_meV_per_atom": 60, "magnetic_order": "none"}, "notes_on_the_results": {"notes": ["A strain of about 1% moves atoms by up to 0.43 Å, too far for the stresses to be taken as linear in it, so there are no reliable elastic constants. The crystal is very soft along that motion, or unstable. Atoms of the site Au move furthest, one of them roughly along a, under the strain ε₃ = +1%, ε₄ = +1.5%, ε₆ = +1.5% (x along a and y in the plane of a and b).", "A linear fit to the stresses all the same gives, in GPa, C₁₁ = 107, C₁₂ = 69.4, C₁₃ = 58.8, C₃₃ = 99.8, C₄₄ = −12.2, C₆₆ = 37.9, C₁₆ = 0.8 (atoms relaxed under strains of about 1%, x along a and y in the plane of a and b). By those the crystal would be mechanically unstable, but such a fit can't show that it is. These numbers may be far off, and don't count as results."]}, "run_times": {"this_property": ["r²SCAN relaxation in a fixed cell for the elastic constants, 4 runs (8 atoms, 432 k-points): from 22 s (4 steps) to 1.8 min (12 steps) on 16 vCPUs (AMD EPYC), summing to 4.2 min."]}}